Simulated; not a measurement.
{"formula": "Ti2CoCu", "space_group": "Fm-3m", "property": "orbital make-up of the electronic states", "method": {"name": "r²SCAN, with Löwdin's projections of the states", "program": "our DFT code", "known_error": "In our tests on 61 crystals, our DFT code and VASP agreed within 0.05 eV on a centre and 1 point on a share nine times in ten, but another choice of orbitals often changes a share by 10 to 60% of itself, and typically moves a centre by 0.1 eV, or by 0.3 for an early metal's d and 0.7 for a metal's p."}, "notes": ["Our DFT code projects the states on free atoms' orbitals, made orthogonal by Löwdin's method, and our own script averages over energy, so counts and shares are approximate.", "A shell's centre is the mean energy of the middle 80% of its filled states, over all its element's atoms, and its marks are the means around their 10% and 90% points. Its count includes its share of the bonds, so a formally empty shell has one too.", "Energies are from the Fermi level, and states are counted down to −12 eV, or −17 for Ti 3d. A shell may have gaps between its marks, so its centre is a mean and needn't be a level. Weight in a distant band can pull a mark far out, and the centre too.", "Densities of states are of both spins, and are converged to about 5%, except beside narrow peaks and in dips. Those at the Fermi level are averaged over about 0.1 eV, so beside a steep edge they take in its tail.", "The rest of the states lies in shells that aren't named, such as most elements' outer s, or in no orbital, as between the atoms. Most metals' empty p shells aren't projected on, so their neighbours' counts and shares take in part of that weight.", "The remaining notes are on the crystal's structure and ground state.", "r²SCAN puts the magnetic metals Cr, Fe and Co too low in energy beside many of their compounds, so one that has been made can seem unstable, most of all where that element is among its competing phases.", "r²SCAN can give a metal moments that are too large, or that the real one lacks, and can choose the wrong order."], "structure": {"cell": {"a": 6.059}, "sites": [["Ti", "8c", 0.25, 0.25, 0.25], ["Co", "4a", 0, 0, 0], ["Cu", "4b", 0.5, 0.5, 0.5]], "relaxed_in": "r²SCAN", "starting_structure": "a calculated one from the Alexandria database"}, "values": {"filled_shells": {"Ti 3d": {"electrons_per_atom": 3.0, "centre_eV": -2.03, "lower_mark_eV": -4.3, "upper_mark_eV": -0.3}, "Co 3d": {"electrons_per_atom": 7.7, "centre_eV": -2.69, "lower_mark_eV": -4.1, "upper_mark_eV": -1.6}, "Cu 3d": {"electrons_per_atom": 9.6, "centre_eV": -3.68, "lower_mark_eV": -4.3, "upper_mark_eV": -2.4}}, "states_at_the_fermi_level_per_eV_per_atom": 0.44, "mean_states_per_eV_per_atom_in_ranges_from_the_fermi_level": {"−1.5 to 0 eV": 0.69, "−0.3 to 0 eV": 0.64, "0 to 0.3 eV": 0.52, "0 to 1.5 eV": 1.24}, "shares_at_the_fermi_level_percent": {"Ti 3d": 68, "Co 3d": 8, "Cu 3d": 5, "the rest": 19}, "states_at_the_fermi_level_per_eV_per_atom_of_its_element": {"Ti 3d": 0.6, "Co 3d": 0.14, "Cu 3d": 0.093}}, "ground_state": {"method": "r²SCAN", "program": "our DFT code", "energy_above_hull_meV_per_atom": 60, "magnetic_order": "ferrimagnetic"}, "notes_on_the_results": {"notes": ["Within 1.5 eV of the Fermi level the density of states, per eV and atom and averaged over about 0.1 eV, is highest (2.15) at +1.45 eV. Within 1.5 eV of the Fermi level it is lowest (0.40) at +0.05 eV."]}, "run_times": {"this_property": ["Our DFT code, r²SCAN single point with density of states (4 atoms, 10×10×10 k-mesh, 19×19×19 k-mesh for the density of states, spin-polarised): 41 s on 4 vCPUs (Intel Xeon)."]}}